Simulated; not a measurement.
{"formula": "Cs3Sr2CaCl9", "space_group": "P-3m1", "property": "refractive index and optical absorption", "method": {"name": "r²SCAN+rVV10 by independent particles, moved to HSE06's gap, without excitons, local fields, phonons or spin–orbit coupling", "program": "dft", "known_error": "In our tests on 54 crystals with direct gaps over 1.2 eV, it missed the refractive index measured below the gap by 3% on average, while Abbe numbers were about a quarter too high, and absorption near the edge was often only half the measured."}, "notes": ["The onsets rest on HSE06's gap, which is too narrow in such halides, and leave out excitons, which lower a real edge and so take back part of that error. In our tests on five, that gap lay from 1.5 eV under the measured edge of absorption to 0.3 above it.", "The remaining notes are on the crystal's structure and ground state.", "The gap of a halide in r²SCAN+rVV10 is typically 25 to 35% too narrow, by our tests."], "values": {"refractive_index_at_long_wavelengths": 1.63, "electronic_permittivity": 2.64, "refractive_index_at_589_nm": 1.65, "birefringence_at_long_wavelengths": 0.0, "birefringence_at_589_nm": 0.0, "abbe_number": 47, "onset_of_direct_absorption_at_1_per_μm_eV": 6.76, "onset_above_band_gap_eV": 0.22, "onset_of_direct_absorption_at_10_per_μm_eV": 7.39, "direct_absorption_at_589_nm_per_μm": 0, "efficiency_of_an_ideal_solar_cell_0.5_μm_thick_by_direct_absorption_percent": 0.0}, "structure": {"cell": {"a": 7.825, "c": 9.592}, "sites": [["Cs", "1a", 0, 0, 0], ["Cs", "2d", "1/3", "2/3", 0.3335], ["Sr", "2d", "1/3", "2/3", 0.8263], ["Ca", "1b", 0, 0, 0.5], ["Cl", "3e", 0.5, 0, 0], ["Cl", "6i", 0.162, 0.838, 0.6606]], "relaxed_in": "r²SCAN+rVV10", "starting_structure": "a calculated one from the Alexandria database"}, "ground_state": {"method": "r²SCAN+rVV10", "program": "dft", "energy_above_hull_meV_per_atom": 24, "magnetic_order": "none"}, "notes_on_the_results": {"notes": ["Every transition is moved up by 0.70 eV, which makes the least direct gap 6.65 eV, as in HSE06. The band gap in HSE06 is 6.54 eV, and without phonons nothing is absorbed between the two.", "The transition across r²SCAN+rVV10's least direct gap, at Γ, is forbidden or nearly so: its Kane energy 2|p|²/m is under 0.01 eV. The first transition at that point whose mean Kane energy is 1 eV or more lies 0.10 eV higher.", "Up to 14 eV, the mean ε₂, smoothed by 0.1 eV, has peaks of 5.1 at 8.3 eV, 3.2 at 9.5 eV, 3.6 at 10.4 eV and 2.7 at 11.2 eV."]}, "run_times": {"this_property": ["HSE06 single point with band energies (15 atoms, 18 k-points, bands at 3 k-points): 33 s on 16 vCPUs (Intel Xeon).", "r²SCAN+rVV10 single point with independent-particle optics (15 atoms, 36 k-points, 170 bands, k·p interpolation between the k-points): 47 s on 4 vCPUs (AMD EPYC).", "r²SCAN+rVV10 single point with independent-particle optics (15 atoms, 36 k-points, 1 k-point for the optics, 68 empty bands): 19 s on 4 vCPUs (AMD EPYC).", "Together these used 13 vCPU-minutes."]}}